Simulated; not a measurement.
{"property": "core-level binding energies and their shifts (XPS)", "surface": "Ru(0001), with a quarter layer of O in hcp hollows (2×2)", "species": "Si(nPr)(OMe)3 (trimethoxy(propyl)silane), adsorbed whole. 2 of its O are each bonded to 1 Ru of the surface.", "structure_from": "r²SCAN+rVV10 in our DFT code relaxed it, after a search with a learned potential. It's the lowest structure found in which the adsorbate stays whole, and its reactions, which may lead lower, weren't searched for. In that functional it lies at -1.67 eV from the clean slab and the free adsorbate.", "series": ["Core levels after adsorption of Si(nPr)(OMe)3 on metals with adsorbed O, changing the metal, with its usual cover of O", "Core levels after adsorption of Si(nPr)(OMe)3 on the metals, nitrides and oxides that meet in selective deposition, changing the surface", "Core levels after adsorption of Si(nPr)(OMe)3 on Ru(0001), changing how the surface is ended"], "slab": "The slab was cut from the bulk crystal, with 4 atomic layers. The lowest 2 are held at the bulk's places. Its pattern was then repeated in a wider cell. Here its cell has 112 Ru, 10 O, Si, 6 C and 16 H in all, on 1.76 nm², which makes 0.57 of the added species per nm².", "definition": "A binding energy is the energy that takes one electron out of that atom's core shell, with the other electrons relaxed and the nuclei held, as in the main line of an X-ray photoelectron spectrum (XPS). It counts from the Fermi level. For a shift from a gas, the clean face's work function is added. A shift is this line less the other, so that a positive one is a higher binding energy. Its initial-state part is the change in the depth of the shell's Kohn–Sham level without a hole, and its final-state part is the rest, which is negative where the hole is better screened. Satellites, multiplets and vibrations are left out.", "method": "Plane-wave PAW DFT in VASP 6.6.1, in r²SCAN, RPBE and PBEsol, all on that one structure, with a cutoff of 450 eV, real-space projectors, Gaussian smearing of 0.15 eV, a shifted 3×3 mesh, and the Coulomb kernel cut off across the vacuum. The PAW files are Ru, O, Si_GW, C and H. Each energy is the difference of two self-consistent total energies, with and without the hole (ΔSCF). The hole is spherical and has no spin, and the rest of the core is frozen. The runs have no spin. The electron goes to the Fermi level. Our own classical correction, for a charge and its mirror image with the calculated dipole, takes out the repulsion of the hole's periodic images. Charges are Bader's, from critic2, and count the hole's own. They're only a rough guide to a shift, since a hole makes its atom's basin swell, and the border between two atoms of one element moves easily. So a species' gain of Bader electrons overstates what the hole draws from the slab, most of all where its atom is bonded to the surface. A bond here is a distance within about 0.4 Å of the sum of two covalent radii.", "scale": "The calculation gives only differences, so each functional is made to match one measured line of each element, which no shift depends on: Si 2p3/2 at 107.1 eV in SiH4 gas (our estimate from the 107.3 eV that Ozaki et al., 2016 give for Si 2p, which we take for the doublet's centre); O 1s at 539.9 eV in H2O gas (as given by Ozaki et al., 2016); C 1s at 290.84 eV in CH4 gas (as given by Wang and Chong, 2025); Ru 3d5/2 at 280 eV from the Fermi level in ruthenium (as given by the X-Ray Data Booklet).", "known_errors": "Our lab check was on faces of metals, clean and with atoms or small molecules. r²SCAN missed 19 measured shifts of the substrate's own top atoms by 0.07 eV on average, or 20% of their mean size (RPBE by 0.06 eV and PBEsol by 0.06 eV), and by 0.1 at most, and had the right sign in 15 of the 15 of 0.2 eV or more. It missed 34 binding energies by 0.20 eV on average, or 0.05% (RPBE by 0.26 eV and PBEsol by 0.27 eV), and by 0.7 at most. In a change of those from one species or surface to another it missed by 0.29 eV, or 23% of the changes' mean size. That met our own marks. It had no case like this one, with such a species on this sort of substrate, so these values' errors may be larger. On the molecules by which we chose the PAW files, r²SCAN's shifts differed on average from those of all-electron PySCF, whose whole core relaxes, by 0.18 eV for Si (7%; 6 molecules; 0.11 eV in the final-state part alone), 0.03 eV for O (2%; 8 molecules; 0.05 eV in the final-state part alone), 0.05 eV for C (1%; 10 molecules; 0.03 eV in the final-state part alone) and 0.34 eV for Ru (5%; 3 molecules; 0.07 eV in the final-state part alone). In tests on Al, Cu or Ru, a line moved by 0.02 eV on average and 0.07 at most with the holes twice as far apart, at the same coverage (6 holes, in PBEsol); by 0.01 eV on average and 0.02 at most with a finer k-mesh (6 holes, in PBEsol); by 0.04 eV on average and 0.14 at most with a cutoff of 600 eV and exact projectors (6 holes, in r²SCAN). At the top of a tall species the holes' distance moved one by 0.11 eV. No thicker slab of a metal was tested. No shift of a surface species from a free molecule was checked against measurements, and such a one also has the error of the face's vacuum level. The lines are for this coverage, and include the field of the species in the other cells. In three PBEsol tests outside metals, a quarter of the coverage moved a line by 0.14 to 0.37 eV, or 14 to 27% of the species' change to the vacuum level. A line also depends on its structure: bonds 0.02 Å shorter moved one molecule's Hf 4f by 0.22 eV.", "substrate": {"about": "Its own lines are of a hole in a supercell of 96 atoms of the bulk crystal, at the slab's calculated lattice. The scales' crystals have lattices of their own, so even a pure metal's line can differ a little from the one that sets its scale.", "binding_energy_eV": {"Ru 3d5/2": {"r²SCAN": 279.99, "RPBE": 280.0, "PBEsol": 279.99}}, "clean_face's_work_function_eV": {"r²SCAN": 5.21, "RPBE": 5.02, "PBEsol": 5.3}, "work_function_with_the_species_in_r²SCAN_eV": 4.32}, "lines": [{"line": "Si 2p3/2", "atom": "Si1", "which_is": "Si in Si(nPr)(OMe)3, bonded to 3 O and C", "atoms_like_it_with_itself": 1, "bond_lengths_ang": {"O": [1.62, 1.66, 1.67], "C": [1.85]}, "height_over_the_clean_face's_outermost_heavy_atom_ang": 2.2, "binding_energy_eV": {"r²SCAN": 102.25, "RPBE": 102.18, "PBEsol": 102.04}, "shifts": [{"from": "free Si(nPr)(OMe)3's Si bonded to 3 O and C", "eV": {"r²SCAN": 0.33, "RPBE": 0.22, "PBEsol": 0.31}, "initial-state_part_in_r²SCAN_eV": 2.06, "final-state_part_in_r²SCAN_eV": -1.73}], "in_r²SCAN": {"bader_charge_without_and_with_the_hole_e": [3.07, 2.87], "species'_gain_of_bader_electrons_with_the_hole": 0.32, "correction_for_the_hole's_images_already_included_eV": -0.07}}, {"line": "O 1s", "atom": "O2", "which_is": "O in Si(nPr)(OMe)3, bonded to C and Si, and to Ru of the surface", "atoms_like_it_with_itself": 2, "bond_lengths_ang": {"C": [1.45], "Si": [1.66], "surface Ru": [2.33]}, "height_over_the_clean_face's_outermost_heavy_atom_ang": 1.2, "binding_energy_eV": {"r²SCAN": 532.55, "RPBE": 532.49, "PBEsol": 532.56}, "shifts": [{"from": "free Si(nPr)(OMe)3's O bonded to C and Si", "eV": {"r²SCAN": -0.05, "RPBE": -0.18, "PBEsol": -0.05}, "initial-state_part_in_r²SCAN_eV": 2.42, "final-state_part_in_r²SCAN_eV": -2.47}], "in_r²SCAN": {"bader_charge_without_and_with_the_hole_e": [-1.35, -0.82], "species'_gain_of_bader_electrons_with_the_hole": 0.32, "range_of_the_like_atoms'_initial-state_shifts_from_this_one_eV": [0.0, 0.06], "correction_for_the_hole's_images_already_included_eV": -0.04}}, {"line": "C 1s", "atom": "C3", "which_is": "C in Si(nPr)(OMe)3, bonded to 3 H and O", "atoms_like_it_with_itself": 3, "bond_lengths_ang": {"H": [1.09, 1.09, 1.09], "O": [1.46]}, "height_over_the_clean_face's_outermost_heavy_atom_ang": 1.9, "binding_energy_eV": {"r²SCAN": 286.27, "RPBE": 286.22, "PBEsol": 286.1}, "shifts": [{"from": "free Si(nPr)(OMe)3's C bonded to 3 H and O (the mean of 3 such atoms, at 292.16 eV in r²SCAN, which lie from 292.09 to 292.29)", "eV": {"r²SCAN": -0.68, "RPBE": -0.81, "PBEsol": -0.7}, "initial-state_part_in_r²SCAN_eV": 1.49, "final-state_part_in_r²SCAN_eV": -2.17}], "in_r²SCAN": {"bader_charge_without_and_with_the_hole_e": [0.39, -0.66], "species'_gain_of_bader_electrons_with_the_hole": 0.33, "range_of_the_like_atoms'_initial-state_shifts_from_this_one_eV": [-0.25, 0.16], "correction_for_the_hole's_images_already_included_eV": -0.04}}, {"line": "O 1s", "atom": "O4", "which_is": "O in Si(nPr)(OMe)3, bonded to C and Si", "atoms_like_it_with_itself": 1, "bond_lengths_ang": {"C": [1.43], "Si": [1.62]}, "height_over_the_clean_face's_outermost_heavy_atom_ang": 3.4, "binding_energy_eV": {"r²SCAN": 532.68, "RPBE": 532.67, "PBEsol": 532.67}, "shifts": [{"from": "free Si(nPr)(OMe)3's O bonded to C and Si", "eV": {"r²SCAN": 0.14, "RPBE": 0.05, "PBEsol": 0.13}, "initial-state_part_in_r²SCAN_eV": 1.63, "final-state_part_in_r²SCAN_eV": -1.49}], "in_r²SCAN": {"bader_charge_without_and_with_the_hole_e": [-1.39, -0.79], "species'_gain_of_bader_electrons_with_the_hole": 0.26, "correction_for_the_hole's_images_already_included_eV": -0.15}}, {"line": "C 1s", "atom": "C5", "which_is": "C in Si(nPr)(OMe)3, bonded to 2 H, C and Si", "atoms_like_it_with_itself": 1, "bond_lengths_ang": {"H": [1.1, 1.1], "C": [1.54], "Si": [1.85]}, "height_over_the_clean_face's_outermost_heavy_atom_ang": 2.9, "binding_energy_eV": {"r²SCAN": 284.45, "RPBE": 284.53, "PBEsol": 284.45}, "shifts": [{"from": "free Si(nPr)(OMe)3's C bonded to 2 H, C and Si", "eV": {"r²SCAN": -0.12, "RPBE": -0.2, "PBEsol": -0.14}, "initial-state_part_in_r²SCAN_eV": 1.37, "final-state_part_in_r²SCAN_eV": -1.49}], "in_r²SCAN": {"bader_charge_without_and_with_the_hole_e": [-0.76, -1.42], "species'_gain_of_bader_electrons_with_the_hole": 0.24, "correction_for_the_hole's_images_already_included_eV": -0.13}}, {"line": "C 1s", "atom": "C6", "which_is": "C in Si(nPr)(OMe)3, bonded to 2 H and 2 C", "atoms_like_it_with_itself": 1, "bond_lengths_ang": {"H": [1.1, 1.1], "C": [1.52, 1.54]}, "height_over_the_clean_face's_outermost_heavy_atom_ang": 2.4, "binding_energy_eV": {"r²SCAN": 284.63, "RPBE": 284.68, "PBEsol": 284.56}, "shifts": [{"from": "free Si(nPr)(OMe)3's C bonded to 2 H and 2 C", "eV": {"r²SCAN": -0.73, "RPBE": -0.82, "PBEsol": -0.76}, "initial-state_part_in_r²SCAN_eV": 1.06, "final-state_part_in_r²SCAN_eV": -1.79}], "in_r²SCAN": {"bader_charge_without_and_with_the_hole_e": [0.02, -1.06], "species'_gain_of_bader_electrons_with_the_hole": 0.25, "correction_for_the_hole's_images_already_included_eV": -0.1}}, {"line": "C 1s", "atom": "C7", "which_is": "C in Si(nPr)(OMe)3, bonded to 3 H and C", "atoms_like_it_with_itself": 1, "bond_lengths_ang": {"H": [1.09, 1.09, 1.09], "C": [1.52]}, "height_over_the_clean_face's_outermost_heavy_atom_ang": 2.7, "binding_energy_eV": {"r²SCAN": 284.52, "RPBE": 284.6, "PBEsol": 284.43}, "shifts": [{"from": "free Si(nPr)(OMe)3's C bonded to 3 H and C", "eV": {"r²SCAN": -0.69, "RPBE": -0.76, "PBEsol": -0.72}, "initial-state_part_in_r²SCAN_eV": 0.85, "final-state_part_in_r²SCAN_eV": -1.54}], "in_r²SCAN": {"bader_charge_without_and_with_the_hole_e": [-0.02, -1.11], "species'_gain_of_bader_electrons_with_the_hole": 0.2, "correction_for_the_hole's_images_already_included_eV": -0.13}}, {"line": "Ru 3d5/2", "atom": "Ru8", "which_is": "surface Ru bonded to O and 9 Ru, and to O of the species", "atoms_like_it_with_itself": 1, "bond_lengths_ang": {"O": [2.04], "Ru": "2.56 to 2.91", "species O": [2.33]}, "height_over_the_clean_face's_outermost_heavy_atom_ang": -1.1, "binding_energy_eV": {"r²SCAN": 280.18, "RPBE": 280.15, "PBEsol": 280.17}, "shifts": [{"from": "the substrate's own line", "eV": {"r²SCAN": 0.18, "RPBE": 0.15, "PBEsol": 0.18}, "initial-state_part_in_r²SCAN_eV": 0.23, "final-state_part_in_r²SCAN_eV": -0.05}], "in_r²SCAN": {"bader_charge_without_and_with_the_hole_e": [0.34, 0.02], "correction_for_the_hole's_images_already_included_eV": 0.0}}, {"line": "Ru 3d5/2", "atom": "Ru9", "which_is": "surface Ru bonded to 9 Ru, and to O of the species", "atoms_like_it_with_itself": 1, "bond_lengths_ang": {"Ru": "2.58 to 2.73", "species O": [2.33]}, "height_over_the_clean_face's_outermost_heavy_atom_ang": -1.2, "binding_energy_eV": {"r²SCAN": 279.62, "RPBE": 279.64, "PBEsol": 279.68}, "shifts": [{"from": "the substrate's own line", "eV": {"r²SCAN": -0.37, "RPBE": -0.36, "PBEsol": -0.31}, "initial-state_part_in_r²SCAN_eV": -0.31, "final-state_part_in_r²SCAN_eV": -0.06}], "in_r²SCAN": {"bader_charge_without_and_with_the_hole_e": [0.12, -0.16], "correction_for_the_hole's_images_already_included_eV": 0.0}}], "agreement_of_the_functionals": {"shifts_whose_sign_they_agree_on": 7, "shifts_whose_sign_they_disagree_on": 0, "other_shifts_within_0.1_eV_of_zero_in_one_or_more": 2, "their_mean_span": "0.09 eV, or 24% of the shifts' mean size"}, "clean_face's_top_atoms'_binding_energies_in_r²SCAN_eV": ["O bonded to 3 Ru, 0.0 Å deep: 530.12", "Ru bonded to O and 9 Ru, 1.1 Å deep: 280.10", "Ru bonded to 9 Ru, 1.2 Å deep: 279.49", "Ru bonded to 12 Ru, 3.2 Å deep: 280.20"], "structure": {"about": "In Å, with z along the outward normal. The atoms with lines are numbered, and the rest of the species and the slab's nearest atoms follow.", "cell_ang": [[14.271, 0.0, 0.0], [-7.136, 12.359, 0.0], [0.0, 0.0, 22.0]], "atoms": ["Si1 0.00 0.00 0.00", "O2 -1.26 -0.50 -0.95", "C3 2.56 0.22 -0.25", "O4 0.21 -1.06 1.21", "C5 -0.28 1.69 0.69", "C6 -1.60 2.35 0.26", "C7 -1.64 3.84 0.57", "Ru8 -1.02 -0.99 -3.22", "Ru9 1.57 -0.19 -3.32", "H -2.58 4.30 0.25", "H -1.52 4.03 1.64", "H -0.83 4.36 0.05", "H -2.45 1.85 0.74", "H -1.75 2.21 -0.82", "H 0.55 2.32 0.36", "H -0.22 1.65 1.79", "O 1.34 -0.07 -1.00", "H 3.01 1.12 -0.66", "H 3.24 -0.62 -0.36", "H 2.33 0.37 0.80", "C 0.52 -2.44 0.98", "H 0.73 -2.89 1.95", "H -0.32 -2.95 0.51", "H 1.39 -2.54 0.33", "C -2.45 -1.03 -0.33", "H -2.61 -2.05 -0.70", "H -2.32 -1.07 0.76", "H -3.30 -0.39 -0.58", "O -0.42 -2.65 -2.19", "O 4.66 -0.79 -2.16", "O -4.54 0.98 -2.15", "O 0.57 2.75 -2.16", "Ru -2.94 0.70 -3.33", "Ru 0.03 0.10 -5.37", "Ru -0.53 1.54 -3.33", "Ru 2.61 0.99 -5.37", "Ru 2.10 -1.68 -5.37", "Ru -2.48 -0.77 -5.39", "Ru -3.53 -1.96 -3.39", "Ru 2.19 2.45 -3.30", "Ru 4.11 0.77 -3.30", "Ru 3.57 -2.03 -3.30", "Ru 1.18 -2.88 -3.30", "Ru -0.46 -2.54 -5.42", "Ru -1.54 -3.82 -3.31", "Ru -2.50 3.34 -3.40", "O -3.51 6.28 -2.15", "Ru 0.02 4.31 -3.29", "Ru -5.61 -0.26 -3.29"]}, "run_times": ["the ground state of a slab in VASP, in PBEsol and then RPBE and then r²SCAN (145 atoms): 7,784 s on 16 vCPUs (AMD EPYC).", "a core hole of a slab in VASP, in PBEsol and then RPBE and then r²SCAN, 9 runs (145 atoms): 6,369 to 12,452 s each on 16 vCPUs (AMD EPYC)."]}